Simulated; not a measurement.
{"formula": "La6RhZn2", "space_group": "P-62m", "property": "electric field gradients and quadrupole couplings", "method": {"name": "r²SCAN", "program": "dft", "known_error": "These runs use the DFT code's usual PAW data, as the ground state did."}, "notes": ["The gradients are for atoms at rest. Vzz is the tensor's principal value of largest size. A coupling is the size of eQVzz/h, for the isotope's tabulated quadrupole moment Q (Stone, IAEA, INDC(NDS)-0833, 2021). A site's number counts its element's sites in the structure's order."], "caution": "Some of these results are doubtful; see the notes after them.", "structure": {"cell": {"a": 8.825, "c": 3.887}, "sites": [["La", "3f", 0.4103, 0, 0], ["La", "3g", 0.7568, 0, 0.5], ["Rh", "1a", 0, 0, 0], ["Zn", "2d", "1/3", "2/3", 0.5]], "relaxed_in": "r²SCAN", "starting_structure": "a calculated one from the Alexandria database"}, "values": {"sites": {"La1": {"Vzz_1e21_V_per_m2": -11.1, "asymmetry": 0.9, "isotope": "139La", "quadrupole_coupling_size_MHz": 55.5, "highest_NQR_line_MHz": 10.9}, "La2": {"Vzz_1e21_V_per_m2": 3.01, "asymmetry": 0.32, "Vzz_axis": "along c", "isotope": "139La", "quadrupole_coupling_size_MHz": 15.0, "highest_NQR_line_MHz": 3.18}, "Rh": {"Vzz_1e21_V_per_m2": 10.8, "asymmetry": 0.0}, "Zn": {"Vzz_1e21_V_per_m2": 4.0, "asymmetry": 0.11, "isotope": "67Zn", "quadrupole_coupling_size_MHz": 11.8, "highest_NQR_line_MHz": 3.53}}}, "ground_state": {"method": "r²SCAN", "program": "dft", "energy_above_hull_meV_per_atom": 47, "magnetic_order": "ferromagnetic", "kind_of_order_is_decided_in_this_method": false}, "notes_on_the_results": {"notes": ["At Rh and Zn, a coarser mesh of k-points may change the gradient by up to a quarter, or by 0.04 × 10²¹ V/m² where it is small.", "The gradients are those of the magnetic state, whose order, uneven filling of the orbitals or slight distortion can give a site a gradient or an asymmetry that the structure's symmetry forbids. Where it makes a site's atoms differ, the largest is given. Vzz runs from +2.74 to +3.01 at La2. An NQR line leaves out the hyperfine field of that order, which would split it.", "Where the asymmetry is near 1, Vzz's sign and axis say little.", "The remaining notes are on the crystal's structure and ground state.", "The magnetic order is undecided, since the lowest states are too close to rank with confidence. DFT often gives a metal weak moments that the real one lacks, so this one's may not be real."]}, "run_times": {"this_property": ["r²SCAN single point with electric field gradients (9 atoms, 2,100 k-points, spin-polarised): 15 min on 16 vCPUs (Intel Xeon).", "r²SCAN single point with electric field gradients on a coarser k-mesh as a check (9 atoms, 1,024 k-points, spin-polarised): 7.0 min on 16 vCPUs (Intel Xeon).", "Together these used 6.0 vCPU-hours."]}}